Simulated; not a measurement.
{"formula": "La4AsP2N", "space_group": "Cmcm", "property": "phonon spectrum", "method": {"name": "harmonic phonons by finite displacements in r²SCAN+rVV10", "program": "Our DFT code for the forces and phonopy 4.13 for the interpolation, with our own scripts for the force constants and sums", "known_error": "In our tests of r²SCAN, 11 of 136 crystals with a measured structure had an imaginary mode, and in 7 crystals whose lowest mode was at 20i to 73i cm⁻¹, VASP's lay within 9 cm⁻¹ of it."}, "notes": ["The force constants are from frozen waves at 6 distinct wavevectors, on a superlattice that is at least 8 Å across.", "The band gap in r²SCAN+rVV10 is too small for Born charges, so the LO–TO splitting is left out near Γ, and the top of each band of modes may be too low. So may the highest frequency, and any gap between the bands may be too wide or not be real.", "The zone's boundary is listed only where a wave doubles the cell.", "The dispersion's lines are in the reciprocal axes of the conventional cell, and run from Γ up to the wave that doubles the primitive cell. A point with * is interpolated, which is least sure for the lowest branches, and can make a real mode imaginary. On a superlattice under 10 Å across, a low mode with * can be off by half or more, as one was in our test of HfVGe. Without the LO–TO splitting, its longitudinal modes may be too low at ζ = 0, and any interpolated point is less sure.", "A negative frequency is an imaginary one.", "Wavevectors q are in the reciprocal axes of the conventional cell. After ≡ comes the shortest equivalent one."], "caution": "Some of these results are doubtful; see the notes after them.", "values": {"has_imaginary_modes": true, "most_imaginary_frequency_cm-1": -55, "most_imaginary_at": "q = (1/2, 1/2, 0)", "highest_frequency_cm-1": 472, "optical_frequencies_at_gamma_cm-1": [-51, 39, 50, 53, 57, 59, 68, 76, 91, 93, 93, 95, 97, 99, 100, 102, 102, 113, 116, 129, 129, 131, 143, 146, 160, 173, 178, 195, 204, 207, 212, 213, 222, 226, 230, 231, 274, 276, 277, 291, 294, 428, 431, 433, 466], "frequencies_at_zone_boundary_cm-1": {"q = (1/2, 1/2, 0)": [-55, -21, 64, 75, 78, 79, 85, 91, 92, 96, 98, 99, 101, 104, 110, 111, 116, 120, 122, 125, 129, 135, 135, 141, 143, 146, 152, 164, 166, 170, 202, 207, 211, 214, 221, 222, 223, 224, 234, 251, 264, 283, 385, 385, 397, 398, 424, 425], "q = (1, 0, 0) ≡ (0, 1, 0)": [-51, 11, 36, 48, 58, 60, 64, 68, 68, 79, 82, 84, 88, 89, 91, 91, 91, 93, 100, 106, 107, 108, 121, 126, 143, 147, 148, 155, 173, 181, 197, 212, 214, 216, 221, 224, 229, 237, 241, 260, 276, 283, 292, 294, 430, 453, 467, 472], "q = (1/2, 1/2, 1/2)": [-42, -42, 70, 70, 79, 79, 90, 90, 91, 91, 100, 100, 103, 103, 111, 111, 117, 117, 123, 123, 128, 128, 142, 142, 145, 145, 154, 154, 171, 171, 204, 204, 213, 213, 218, 218, 227, 227, 239, 239, 276, 276, 386, 386, 396, 396, 425, 425], "q = (1, 0, 1/2) ≡ (0, 1, 1/2)": [-38, -38, 52, 52, 59, 59, 67, 67, 72, 72, 79, 79, 89, 89, 90, 90, 95, 95, 102, 102, 107, 107, 122, 122, 144, 144, 152, 152, 178, 178, 207, 207, 215, 215, 225, 225, 227, 227, 252, 252, 280, 280, 293, 293, 441, 441, 470, 470], "q = (0, 0, 1/2)": [-14, -14, 29, 29, 39, 39, 47, 47, 67, 67, 84, 84, 93, 93, 98, 98, 102, 102, 102, 102, 110, 110, 131, 131, 138, 138, 154, 154, 176, 176, 205, 205, 210, 210, 224, 224, 231, 231, 274, 274, 276, 276, 292, 292, 432, 432, 462, 462]}, "dispersion_cm-1": {"(ζ, 0, 0)": {"ζ = 0": [-51, 0, 0, 0, 39, 50, 53, 57, 59, 68, 76, 91, 93, 93, 95, 97, 99, 100, 102, 102, 113, 116, 129, 129, 131, 143, 146, 160, 173, 178, 195, 204, 207, 212, 213, 222, 226, 230, 231, 274, 276, 277, 291, 294, 428, 431, 433, 466], "ζ = 1/2*": [-54, -20, 63, 73, 76, 83, 86, 89, 94, 95, 97, 98, 103, 104, 110, 113, 113, 119, 122, 125, 130, 135, 136, 140, 142, 146, 153, 164, 167, 168, 202, 210, 210, 211, 220, 222, 224, 228, 230, 251, 265, 283, 385, 386, 397, 398, 424, 425], "ζ = 1": [-51, 11, 36, 48, 58, 60, 64, 68, 68, 79, 82, 84, 88, 89, 91, 91, 91, 93, 100, 106, 107, 108, 121, 126, 143, 147, 148, 155, 173, 181, 197, 212, 214, 216, 221, 224, 229, 237, 241, 260, 276, 283, 292, 294, 430, 453, 467, 472]}, "(0, ζ, 0)": {"ζ = 0": [-51, 0, 0, 0, 39, 50, 53, 57, 59, 68, 76, 91, 93, 93, 95, 97, 99, 100, 102, 102, 113, 116, 129, 129, 131, 143, 146, 160, 173, 178, 195, 204, 207, 212, 213, 222, 226, 230, 231, 274, 276, 277, 291, 294, 428, 431, 433, 466], "ζ = 1/2*": [-49, 23, 26, 32, 50, 55, 56, 56, 73, 75, 78, 87, 90, 92, 92, 93, 94, 96, 98, 104, 106, 118, 124, 132, 135, 141, 154, 156, 173, 177, 195, 210, 214, 215, 221, 224, 227, 229, 230, 264, 277, 283, 292, 294, 429, 449, 453, 459], "ζ = 1": [-51, 11, 36, 48, 58, 60, 64, 68, 68, 79, 82, 84, 88, 89, 91, 91, 91, 93, 100, 106, 107, 108, 121, 126, 143, 147, 148, 155, 173, 181, 197, 212, 214, 216, 221, 224, 229, 237, 241, 260, 276, 283, 292, 294, 430, 453, 467, 472]}, "(0, 0, ζ)": {"ζ = 0": [-51, 0, 0, 0, 39, 50, 53, 57, 59, 68, 76, 91, 93, 93, 95, 97, 99, 100, 102, 102, 113, 116, 129, 129, 131, 143, 146, 160, 173, 178, 195, 204, 207, 212, 213, 222, 226, 230, 231, 274, 276, 277, 291, 294, 428, 431, 433, 466], "ζ = 1/4*": [-36, 8, 15, 26, 37, 41, 47, 60, 62, 73, 73, 91, 92, 94, 97, 98, 98, 101, 102, 102, 111, 113, 130, 131, 131, 144, 148, 158, 174, 177, 204, 205, 208, 212, 222, 225, 230, 231, 235, 274, 275, 283, 291, 294, 431, 432, 440, 469], "ζ = 1/2": [-14, -14, 29, 29, 39, 39, 47, 47, 67, 67, 84, 84, 93, 93, 98, 98, 102, 102, 102, 102, 110, 110, 131, 131, 138, 138, 154, 154, 176, 176, 205, 205, 210, 210, 224, 224, 231, 231, 274, 274, 276, 276, 292, 292, 432, 432, 462, 462]}}, "density_of_states": {"bin_width_cm-1": 25, "percent_of_modes": [1, 2, 7, 17, 14, 12, 6, 1, 10, 9, 4, 2, 1, 1, 1, 3, 2, 4, 1], "percent_imaginary": 3.7}, "mean_frequency_cm-1": null, "zero_point_energy_meV_per_atom": null, "vibrational_entropy_J_per_K_mol_atoms": null, "isochoric_heat_capacity_J_per_K_mol_atoms": null}, "structure": {"cell": {"a": 4.225, "b": 14.045, "c": 14.672}, "sites": [["La", "4a", 0, 0, 0], ["La", "4c", 0, 0.4348, 0.25], ["La", "8f", 0, 0.2631, 0.6303], ["As", "4c", 0, 0.1109, 0.25], ["P", "8f", 0, 0.3676, 0.0524], ["N", "4c", 0, 0.843, 0.25]], "relaxed_in": "r²SCAN+rVV10", "starting_structure": "a calculated one from the Alexandria database"}, "ground_state": {"method": "r²SCAN+rVV10", "program": "our DFT code", "energy_above_hull_meV_per_atom": 115, "magnetic_order": "none"}, "notes_on_the_results": {"notes": ["With so small a gap the electrons are smeared by 0.15 eV, as a metal's are, which can put some of them across it.", "There are imaginary modes at 6 of the 6 wavevectors that were calculated. The lowest calculated mode is 55i cm⁻¹ at q = (1/2, 1/2, 0). It has 72% of its kinetic energy on La and 28% on As, and moves the atoms mostly along c. La moves furthest. So the crystal would distort at 0 K, unless zero-point motion prevents it. Heat can make such a structure stable, which harmonic phonons can't show.", "The sums over the modes don't count as values, since they need every mode to be real. With every imaginary mode, which is 3.7% of all, taken as a real one of the same size, the sums over the zone give a mean frequency of 173 cm⁻¹, a zero-point energy of 32.1 meV per atom, and at 298 K an entropy of 35.4 and a heat capacity of 23.2 J/(K·mol of atoms). The lowest gap in the spectrum runs from 181 to 195 cm⁻¹.", "The remaining notes are on the crystal's structure and ground state.", "In r²SCAN+rVV10, a gap as narrow as this crystal's is often half the real one, or less."]}, "run_times": {"this_property": ["Our DFT code, r²SCAN+rVV10 single point, 73 runs: from 15 s (16 atoms, 96 k-points) to 2.2 min (32 atoms, 48 k-points) on 16 vCPUs, summing to 81 min.", "phonopy, phonon spectrum and thermal properties from given force constants (16 atoms): 2 s on 4 vCPUs (Intel Xeon).", "phonopy, phonon density of states from given force constants (16 atoms): 1 s on 4 vCPUs (Intel Xeon).", "phonopy, phonon dispersion from given force constants (16 atoms): 1 s on 4 vCPUs (Intel Xeon).", "Together these used 21 vCPU-hours."]}}